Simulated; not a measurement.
{"step": "H2* + Cl* → HCl* + H*", "covered_by": "Cl*, 7 in the cell, or 6.9 a nm²", "face": "RhAl(110)", "about": "Part of a network of reactions for the thermal atomic layer deposition of RhAl on itself. The slab was cut from the crystal at rev-vdW-DF2's lattice (a = 2.990 Å), and is 6.4 Å thick, with its lowest 50% of atoms held and Al and Rh outermost. In rev-vdW-DF2 it had the lowest surface energy of 8 endings of 5 low-index faces that aren't polar, each in its smallest cell, at chemical potentials midway between those of the film's equilibria with its two neighbouring solids. In rev-vdW-DF2's tests of this slab with Cl, CO and an adatom, a finer k-mesh than the energies' moved an energy of adsorption by up to 0.04 eV (2.3%), a wider cell (where the site was the same) by 0.009 eV (0.5%), and more held layers by 0.06 eV (3.7%), where the percentages are of those energies' mean size.", "method": "Plane-wave PAW DFT in our DFT code. rev-vdW-DF2 made the structures and vibrations, from starts that learned potentials proposed, and r²SCAN+rVV10, optB88-vdW and RPBE are single points on those structures. optB88-vdW is close kin to rev-vdW-DF2, so their agreement shows little. RPBE has no dispersion, so it binds large fragments too weakly, to the slab and to each other. A star marks what is adsorbed. Energies are electronic, with no zero-point energy unless they say so. PET-MAD ran with D3 dispersion. The slab is Al32Rh32, with its lowest 32 atoms held, in a cell of 1.01 nm² by 22.5 Å, with a dipole correction. Its k-mesh is 2×2 shifted for structures and 3×3 for energies, which are extrapolated from a Gaussian smearing of 0.2 eV. Each energy had a search for lower electronic states. rev-vdW-DF2's also tested for a magnet, and the other methods have spin only where it found one. In a bond or a structure the slab's atoms are marked (s) and the layer's (l), and z is from the slab's highest atom under the layer alone. Atoms count as bonded within 1.22 times the sum of their covalent radii plus 0.1 Å, and hollows of different stacking aren't told apart. Wavenumbers are with the slab held still, so by the reduced mass the stretch of a bond to one of its atoms is too low, by up to about half where that atom is much the lighter. The layer is held still too, so the stretch of a heavy atom's bond to one of its light atoms can be several times too low. The layer's copies are spectators, and whatever the equation names is added to them. Every structure has that same count, which stay whole on the slab but are arranged anew, and its energy is taken against the layer alone, as its own search arranged it, which needn't be the lowest way. What is added can squeeze the spectators into the rest of a small cell, which can cost more than on a wide face at this coverage. Only a metal atom that is added, bare or in a complex, may bond to spectators, and not if one of its ligands is their like. Any other bond to one counts as another species, and so as another step. Whether such a layer would form, or last at a process's temperature, isn't tested here. Each reactant and product is at its lowest found, in a cell of its own with the whole layer. But H2* was sought by landing the free molecule, so a lower form may lie behind a barrier. A path may pass through such a form, and the values still count from the given one.", "the_layer_alone_in_rev-vdW-DF2": {"copies_by_their_bonds": {"Cl to 1 Al and 1 Rh": 4, "Cl to 2 Al and 1 Rh": 2, "Cl to 1 Al and 2 Rh": 1}}, "search": "The learned potential PET-MAD began 18 scans and 40 guesses with the bonds half made, tried tops in 64 further arrangements of the spectators, and refined the lowest. DFT tried 3 of its lowest paths, and a lower one may exist. Moves between sites, of the spectators too, are taken to be faster than the step.", "known_errors": ["Against 15 barriers of small molecules on Ru, Rh, Ir and NiAl, derived from measurements (three are those of functionals that match molecular beams, one of them RPBE), the mean absolute error was 0.41 eV (46% of the mean size) in rev-vdW-DF2, 0.50 (55%) in r²SCAN+rVV10, 0.35 (39%) in optB88-vdW and 0.16 (18%) in RPBE. On average rev-vdW-DF2 put the 7 from the gas 0.56 eV (77%) too low, the 5 splittings on the surface 0.29 eV (31%) too low and the 3 recombinations 0.28 eV (22%) too high. In rev-vdW-DF2, 29 differences between them of over 0.2 eV (0.87 on average) were 58% off, and 86% had the right sign. So rev-vdW-DF2 missed our pass mark (0.2 eV and 25%, with differences under 50% off and 85% right in sign). RPBE met it. Trends between faces are barely tested. No measured case had a halogen, a precursor or a large ligand, or was on Mo or a silicide.", "That check is of clean faces. Among spectators only two values were checked, water's binding among O on Ru and CO's barrier to burning among O on Rh (with 0.44 of a layer, against the measured 0.5), and the mean absolute error was 0.18 eV (20% of the mean size) in rev-vdW-DF2, 0.33 (37%) in r²SCAN+rVV10, 0.18 (21%) in optB88-vdW and 0.27 (30%) in RPBE. These are too few for a pass.", "A lower arrangement may exist. A fragment that is no step's reactant has seldom had such a start.", "Of 161 random states and tops on covered faces, a search twice as long from another seed found one lower by over 0.1 eV for 29 (18%), by 1.12 eV at most, and only a higher one for 25. It found one for 1 of the 2 that had none.", "In 14 random cases with no spin in the narrower cells, VASP's r²SCAN+rVV10 gave the saddles' heights over their two ends within 0.008 eV of this program's on average (1.0% of their mean size), and 0.04 eV at worst."], "outcome": "The top is a saddle that was converged on DFT's forces, with a negative curvature along its mode. DFT relaxations from its two sides gave the structures before and after it. Those could stop at 0.05 eV/Å, so either may be a shelf and no true minimum.", "top_above_the_reactants_eV": {"covered": {"rev-vdW-DF2": 1.01, "r²SCAN+rVV10": 1.01, "optB88-vdW": 1.04, "RPBE": 1.02, "range": "0.03 eV, 3% of their mean size (0.03 eV without RPBE)"}, "clean": {"r²SCAN+rVV10": 1.51, "optB88-vdW": 1.3, "RPBE": 1.22}}, "top_above_the_products_eV": {"covered": {"rev-vdW-DF2": 0.45, "r²SCAN+rVV10": 0.69, "optB88-vdW": 0.45, "RPBE": 0.53, "range": "0.24 eV, 45% of their mean size (0.24 eV without RPBE)"}}, "reaction_energy_eV": {"covered": {"rev-vdW-DF2": 0.57, "r²SCAN+rVV10": 0.32, "optB88-vdW": 0.59, "RPBE": 0.48, "range": "0.27 eV, 55% of their mean size (0.27 eV without RPBE)", "signs": "agree"}}, "rise_of_the_top_from_the_clean_face_eV": {"r²SCAN+rVV10": 0.42, "optB88-vdW": 0.21, "RPBE": 0.41, "signs": "agree"}, "rates": {"about": "By transition-state theory, at kT/h over the highest in free energy of the top and the two sides, with no tunnelling, diffusion or count of equivalent paths. Where two fragments meet, a constant is per site, and is to be multiplied by both coverages. The adsorbate's atoms vibrate harmonically on a rigid slab, with imaginary modes and those under 50 cm⁻¹ raised to that, which understates the entropy of what is loosely bound. They leave out the layer's own vibrations and the entropy of its arrangements.", "°C": [200, 300, 400], "forward": {"rev-vdW-DF2_zero_point_change_to_the_top_eV": -0.09, "rev-vdW-DF2_prefactor_over_the_top_at_300_°C_per_s": "6.3e+12", "log10_rate_constant_per_s": {"rev-vdW-DF2": [2.9, 4.7, 5.9], "r²SCAN+rVV10": [3.0, 4.7, 5.9], "optB88-vdW": [2.6, 4.4, 5.7], "RPBE": [2.9, 4.6, 5.9], "range": [0.4, 0.3, 0.2], "range_without_RPBE": [0.4, 0.3, 0.2]}}, "backward": {"rev-vdW-DF2_zero_point_change_to_the_top_eV": -0.06, "rev-vdW-DF2_prefactor_over_the_top_at_300_°C_per_s": "1.0e+13", "log10_rate_constant_per_s": {"rev-vdW-DF2": [8.8, 9.6, 10.2], "r²SCAN+rVV10": [6.2, 7.4, 8.3], "optB88-vdW": [8.7, 9.5, 10.1], "RPBE": [7.8, 8.8, 9.5], "range": [2.6, 2.2, 1.9], "range_without_RPBE": [2.6, 2.2, 1.9]}}}, "in_rev-vdW-DF2": {"apart": {"H2*": "H to 1 Rh (×2)", "Cl*": "Cl to 1 Al and 1 Rh", "HCl*": "Cl to 1 Al", "H*": "H to 1 Al and 2 Rh"}, "along_the_path": {"before": {"eV_against_the_top_on_the_structures_mesh": -0.46, "parting_H1–H2_Å": 0.88, "forming_H1–Cl3_Å": 2.44, "bonded": "H to 1 Rh (×2); Cl to 1 Al"}, "top": {"eV_against_the_top_on_the_structures_mesh": 0.0, "parting_H1–H2_Å": 1.28, "forming_H1–Cl3_Å": 1.45, "bonded": "H to 1 Rh; Cl to 1 Al"}, "after": {"eV_against_the_top_on_the_structures_mesh": -0.15, "parting_H1–H2_Å": 1.75, "forming_H1–Cl3_Å": 1.31, "bonded": "H to 1 Rh"}}, "at_the_top": {"bonds_to_the_slab_Å": {"H2–Rh(s)": [1.64], "Cl3–Al(s)": [2.57]}, "own_bonds_Å": {"H1–Cl3": 1.45}, "bader_charge_e": -0.36, "bader_charges_e": {"H1": 0.3, "H2": -0.18, "Cl3": -0.48}, "work_function_eV": {"the_layer_alone": 5.66, "with_it": 5.72}, "wavenumbers_cm-1": "222i 80 110 325 490 600 700 1112 1824", "to_the_nearest_spectators_Å": ["H2–Cl(l) 2.84", "H2–Cl(l) 2.86", "Cl3–Cl(l) 3.25"], "structure_Å": "H1 0.00 0.00 1.79; H2 1.13 -0.28 1.24; Cl3 -1.24 0.06 2.53; Rh(s) 0.76 -0.01 -0.33; Al(s) -1.81 -0.04 0.03; Cl(l) 2.93 -2.40 1.82; Cl(l) 3.38 1.40 1.80; Cl(l) -4.12 -1.27 1.84"}}, "doubts": ["Some of these results are doubtful; see the notes after them."], "notes_on_the_results": {"doubts": ["On PET-MAD 6 of 40 starts of H2* on the clean face broke up, so it may split as it lands. Its state is only the lowest that stayed whole.", "In rev-vdW-DF2 1 of 5 starts of HCl* didn't stay as they were. The lowest of those bonded to a spectator, or changed or pushed off one, 0.06 eV below the given state, which may be short-lived."]}, "run_times": ["a search for a fragment's layers with the learned potential PET-MAD (80 atoms): 2,173 s on 16 vCPUs (AMD EPYC).", "anneals by molecular dynamics, and relaxations with a learned potential, and not DFT (71 atoms): 98 s on one shared H100.", "relaxations with a learned potential, and not DFT (71 atoms): 1 s on one shared H100.", "rev-vdW-DF2 relaxation of a slab in our DFT code, 5 runs (71 atoms): 30 to 61 s each on 16 vCPUs (AMD EPYC).", "rev-vdW-DF2 single point on a slab in our DFT code, with a search for lower electronic states, 3 runs (71 to 74 atoms): 10 to 368 s each on 16 vCPUs (AMD EPYC, Intel Xeon).", "a search for a fragment's poses with the learned potential PET-MAD (66 atoms): 281 s on 16 vCPUs (Intel Xeon).", "a search for a step's saddles with the learned potential PET-MAD, 2 runs (67 to 74 atoms): 1,872 to 2,512 s each on 16 vCPUs (Intel Xeon).", "a search for a fragment's poses among spectators with the learned potential PET-MAD (73 atoms): 337 s on 16 vCPUs (AMD EPYC).", "rev-vdW-DF2 search for a saddle and its ends in our DFT code, with the learned potential PET-MAD choosing the steps (74 atoms): 842 s on 16 vCPUs (Intel Xeon).", "r²SCAN+rVV10 single point on a slab in our DFT code, with a search for lower electronic states, 2 runs (71 to 74 atoms): 119 s each on 16 vCPUs (AMD EPYC, Intel Xeon).", "optB88-vdW single point on a slab in our DFT code, with a search for lower electronic states, 2 runs (71 to 74 atoms): 37 to 40 s each on 16 vCPUs (AMD EPYC, Intel Xeon).", "RPBE single point on a slab in our DFT code, with a search for lower electronic states, 2 runs (71 to 74 atoms): 30 to 36 s each on 16 vCPUs (AMD EPYC, Intel Xeon).", "rev-vdW-DF2 force constants of an adsorbate by finite differences in our DFT code (74 atoms): 204 s on 16 vCPUs (AMD EPYC)."]}